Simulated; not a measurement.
{"material": "amorphous Ge₃₆Te₆₄", "nominal_atomic_percent": {"Ge": 36.0, "Te": 64.0}, "how_its_cells_were_made": "A learned potential (a NEP) cooled 6 melts of about 100 atoms (starting temperature 1200 K) at 0.7 to 2.1 K/ps, under 0.3 GPa, and another, PET-MAD, annealed them. VASP, in r²SCAN+rVV10 without spin, then relaxed each glass's atoms and volume at 0 K. The melts were cooled under a load, which was chosen to bring six trial glasses near their measured densities. So fast a quench leaves more disorder than a real glass has, and the composition may really crystallise or unmix.", "cell": "Number 2 of 6. One cell's values scatter about the glass's.", "atoms_in_the_cell": {"Ge": 36, "Te": 64}, "structure": {"method": "A learned potential's quench, last relaxed in r²SCAN+rVV10 by our DFT code.", "cubic_cell_side_angstrom": 14.855, "positions_angstrom": {"Ge": [[7.16, 9.95, 4.25], [10.83, 14.55, 1.38], [1.67, 11.86, 7.4], [13.74, 12.28, 11.7], [13.43, 11.64, 0.77], [10.43, 0.18, 9.05], [11.45, 9.75, 4.03], [7.96, 14.17, 13.64], [12.23, 6.48, 1.91], [7.24, 2.05, 10.48], [8.51, 8.46, 1.06], [0.94, 11.33, 3.95], [12.99, 5.74, 8.0], [3.09, 4.26, 12.26], [5.22, 10.88, 0.93], [13.45, 14.59, 6.22], [6.39, 1.75, 7.01], [5.5, 3.13, 2.2], [1.87, 11.37, 13.69], [0.2, 3.34, 5.23], [12.31, 1.97, 8.89], [1.93, 10.7, 9.68], [3.26, 4.44, 1.96], [11.94, 2.8, 3.16], [8.7, 7.52, 11.83], [4.5, 4.19, 5.26], [10.25, 4.06, 14.59], [3.02, 7.58, 14.43], [5.45, 6.05, 9.23], [1.94, 7.23, 10.96], [2.16, 6.05, 7.41], [8.72, 11.97, 6.9], [4.98, 13.67, 8.07], [7.82, 8.49, 8.17], [7.2, 0.55, 0.87], [10.19, 10.83, 10.09]], "Te": [[0.49, 13.53, 0.43], [10.7, 7.32, 5.15], [10.44, 9.42, 12.28], [6.91, 3.45, 4.56], [6.29, 12.72, 12.16], [14.8, 1.28, 12.07], [14.56, 0.69, 8.36], [13.03, 3.28, 11.14], [12.29, 12.95, 2.84], [10.01, 4.94, 2.3], [12.44, 12.08, 9.44], [3.57, 9.05, 1.65], [2.42, 10.03, 5.65], [9.04, 1.24, 12.24], [7.32, 6.14, 7.27], [11.02, 9.09, 1.4], [1.52, 6.36, 4.9], [8.74, 2.33, 8.34], [7.31, 10.24, 14.43], [2.75, 2.47, 4.36], [4.29, 12.88, 14.34], [11.92, 3.69, 6.84], [3.12, 8.16, 8.61], [7.53, 7.53, 3.3], [12.1, 6.34, 10.4], [14.6, 9.76, 2.26], [4.96, 0.95, 9.72], [6.82, 14.05, 6.13], [14.24, 4.18, 2.73], [3.52, 9.06, 12.36], [12.29, 5.9, 14.09], [4.47, 5.42, 14.38], [13.29, 7.63, 6.22], [4.94, 0.57, 2.21], [0.49, 6.9, 14.6], [10.05, 12.81, 14.43], [8.32, 12.64, 9.84], [14.17, 11.99, 6.05], [0.43, 4.89, 8.94], [9.27, 11.4, 4.05], [8.85, 0.37, 2.89], [2.18, 13.19, 2.63], [10.82, 14.46, 6.39], [4.57, 11.52, 9.49], [13.99, 10.01, 13.05], [6.72, 8.71, 10.55], [2.78, 14.16, 6.74], [12.82, 14.35, 13.01], [3.7, 1.73, 13.1], [1.43, 12.85, 11.34], [9.53, 5.33, 10.62], [4.23, 6.61, 4.35], [5.49, 11.79, 3.34], [14.65, 8.87, 10.46], [10.31, 9.31, 7.95], [6.4, 4.38, 11.26], [3.99, 4.07, 7.83], [6.33, 10.17, 6.75], [7.2, 3.06, 0.16], [0.67, 4.13, 13.82], [14.18, 1.0, 4.08], [2.27, 2.22, 0.58], [12.12, 1.83, 0.58], [8.29, 6.46, 14.22]]}}, "density": {"method": "The volume that VASP's r²SCAN+rVV10 gave after the learned potential's quench.", "known_error": "It was about 4% under the measured density in 32 chalcogenide glasses and films.", "g_per_cm3": 5.46}, "thermal_conductivity": {"method": "Calculated by the harmonic theory of Allen and Feldman, in r²SCAN+rVV10 without spin, by our plane-wave PAW DFT code. That relaxed the cell's atoms again at its volume, to 0.003 eV/Å, and found its force constants by perturbation theory, at 300 eV and Γ. They were interpolated to 4×4×4 wavevectors. The long-ranged forces of the Born charges are left out in this cell, where the filled and empty levels at that k-point, which may be a defect's, lie within 0.5 eV, and the levels there are smeared by 0.05 eV. A mode's diffusivity sums its couplings to the others by the heat flux, and we gave that sum's delta function a Gaussian's standard deviation of 0.29 meV, which is four spacings of the lower half of the modes. The modes have Bose–Einstein statistics, and the structure is frozen at every temperature. Anharmonicity, the long free paths of sound waves, any electrons' heat and a film's interfaces are left out.", "known_error": "It usually reads low, and it failed its check on changes. For about 35 chalcogenide glasses and films at room temperature, it gave a median of about 0.75 of the measured value, and 0.6 to 1.15 for eight in ten. Most bulk selenides read about 0.7, as did Ge₂Sb₂Te₅, the best-measured film, while one laboratory's films and two Te-rich glasses mostly read high. It followed the changes among bulk Ge–Ga–Se glasses, but among like tellurides it did worse than assuming none. Other temperatures are unchecked, and many such glasses soften or crystallise below 600 K.", "at_300_k_w_per_m_k": 0.151, "along_x_y_and_z_at_300_k_w_per_m_k": [0.153, 0.145, 0.156], "by_temperature_w_per_m_k": {"100 K": 0.142, "150 K": 0.147, "200 K": 0.15, "250 K": 0.151, "300 K": 0.151, "400 K": 0.152, "500 K": 0.152, "600 K": 0.152}}, "notes_on_the_results": {"remarks": ["2 of the 6 melts showed Bragg peaks at first, and ended amorphous only when cooled again, faster."]}, "run_times": ["r²SCAN+rVV10 relaxation, perturbation theory and Allen–Feldman sums in our DFT code (100 atoms): 2,676 s on 16 vCPUs (AMD EPYC)."]}